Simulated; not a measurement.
{"formula": "(NH4)2SrFe(CN)6", "space_group": "P2_1/c", "property": "infrared spectrum", "method": {"name": "r²SCAN+rVV10, from the harmonic vibrations at Γ and the Born charges, with the response to a field in r²SCAN", "program": "dft", "known_error": "In our tests of r²SCAN on 200 measured infrared and Raman lines of 41 crystals, half of the frequencies were within 1.6% and nine in ten within 7%, soft ones worst, but no intensity was compared with a measurement."}, "notes": ["By symmetry, the optical modes are 33Ag + 33Bg, seen in Raman spectra alone; and 38Au + 37Bu, seen in infrared spectra alone.", "Only a few kinds of bond are examined in naming a mode's motion, so it may also stretch others.", "The lines are at their harmonic, transverse frequencies. Stability away from Γ wasn't calculated. Intensities are areas, averaged over directions and for a mole of the formula as it's written. A relative one has the largest as 100, and is null where symmetry forbids the line. Brackets give the direction of the field that is absorbed. Only the main shares of the kinetic energy are given.", "Harmonic stretches of bonds to H lie several per cent above the real ones.", "The remaining notes are on the crystal's structure and ground state.", "The gap in r²SCAN+rVV10 is typically 20 to 30% too narrow, by our tests."], "caution": "Some of these results are doubtful; see the notes after them.", "values": {"infrared_active_lines": 75, "strongest_line_cm-1": 3242, "its_intensity_km_per_mol": 2467, "total_intensity_km_per_mol": 17168, "highest_polar_longitudinal_frequency_cm-1": 3377, "lines": [{"frequency_cm-1": 48, "symmetry": "Bu (⊥ b)", "relative_intensity": 0, "raman_active": false, "kinetic_energy": "N 29%, Sr 27%, C 23%"}, {"frequency_cm-1": 50, "symmetry": "Au (∥ b)", "relative_intensity": 0, "raman_active": false, "kinetic_energy": "Sr 30%, N 29%, C 22%"}, {"frequency_cm-1": 61, "symmetry": "Au (∥ b)", "relative_intensity": 0, "raman_active": false, "kinetic_energy": "N 56%, C 16%"}, {"frequency_cm-1": 64, "symmetry": "Au (∥ b)", "relative_intensity": 0, "raman_active": false, "kinetic_energy": "Sr 47%, N 19%, Fe 17%"}, {"frequency_cm-1": 69, "symmetry": "Ag", "relative_intensity": null, "raman_active": true, "kinetic_energy": "N 77%, C 17%", "motion": "shifts CN groups"}, {"frequency_cm-1": 75, "symmetry": "Bu (⊥ b)", "relative_intensity": 0, "raman_active": false, "kinetic_energy": "N 50%, Sr 30%"}, {"frequency_cm-1": 78, "symmetry": "Ag", "relative_intensity": null, "raman_active": true, "kinetic_energy": "N 77%, C 17%", "motion": "shifts CN groups"}, {"frequency_cm-1": 80, "symmetry": "Bg", "relative_intensity": null, "raman_active": true, "kinetic_energy": "N 79%, C 18%", "motion": "shifts CN groups"}, {"frequency_cm-1": 84, "symmetry": "Au (∥ b)", "relative_intensity": 0, "raman_active": false, "kinetic_energy": "N 78%", "motion": "shifts CN groups"}, {"frequency_cm-1": 94, "symmetry": "Bu (⊥ b)", "relative_intensity": 0, "raman_active": false, "kinetic_energy": "N 73%", "motion": "shifts CN groups"}, {"frequency_cm-1": 96, "symmetry": "Bg", "relative_intensity": null, "raman_active": true, "kinetic_energy": "N 76%, C 24%", "motion": "shifts CN groups"}, {"frequency_cm-1": 101, "symmetry": "Bu (⊥ b)", "relative_intensity": 0, "raman_active": false, "kinetic_energy": "N 42%, Sr 31%"}, {"frequency_cm-1": 102, "symmetry": "Ag", "relative_intensity": null, "raman_active": true, "kinetic_energy": "N 80%", "motion": "shifts CN groups"}, {"frequency_cm-1": 106, "symmetry": "Au (∥ b)", "relative_intensity": 0, "raman_active": false, "kinetic_energy": "N 52%, Sr 27%"}, {"frequency_cm-1": 112, "symmetry": "Au (∥ b)", "relative_intensity": 0, "raman_active": false, "kinetic_energy": "N 49%, Sr 32%"}, {"frequency_cm-1": 112, "symmetry": "Bg", "relative_intensity": null, "raman_active": true, "kinetic_energy": "N 79%", "motion": "shifts NH₄ groups"}, {"frequency_cm-1": 118, "symmetry": "Au (∥ b)", "relative_intensity": 0, "raman_active": false, "kinetic_energy": "N 46%, Sr 20%, Fe 16%"}, {"frequency_cm-1": 120, "symmetry": "Bu (⊥ b)", "relative_intensity": 1, "raman_active": false, "kinetic_energy": "N 51%, Sr 32%"}, {"frequency_cm-1": 128, "symmetry": "Bu (⊥ b)", "relative_intensity": 1, "raman_active": false, "kinetic_energy": "N 67%, Sr 15%"}, {"frequency_cm-1": 138, "symmetry": "Bg", "relative_intensity": null, "raman_active": true, "kinetic_energy": "N 71%, C 21%", "motion": "shifts CN groups"}, {"frequency_cm-1": 142, "symmetry": "Au (∥ b)", "relative_intensity": 0, "raman_active": false, "kinetic_energy": "N 76%"}, {"frequency_cm-1": 149, "symmetry": "Bu (⊥ b)", "relative_intensity": 1, "raman_active": false, "kinetic_energy": "N 68%"}, {"frequency_cm-1": 151, "symmetry": "Bg", "relative_intensity": null, "raman_active": true, "kinetic_energy": "N 81%", "motion": "shifts NH₄ groups"}, {"frequency_cm-1": 156, "symmetry": "Ag", "relative_intensity": null, "raman_active": true, "kinetic_energy": "N 79%", "motion": "shifts NH₄ groups"}, {"frequency_cm-1": 161, "symmetry": "Ag", "relative_intensity": null, "raman_active": true, "kinetic_energy": "N 80%"}, {"frequency_cm-1": 165, "symmetry": "Au (∥ b)", "relative_intensity": 3, "raman_active": false, "kinetic_energy": "N 55%", "motion": "shifts NH₄ groups"}, {"frequency_cm-1": 168, "symmetry": "Bu (⊥ b)", "relative_intensity": 9, "raman_active": false, "kinetic_energy": "N 51%, Sr 17%", "motion": "shifts NH₄ groups"}, {"frequency_cm-1": 169, "symmetry": "Ag", "relative_intensity": null, "raman_active": true, "kinetic_energy": "N 78%"}, {"frequency_cm-1": 175, "symmetry": "Bg", "relative_intensity": null, "raman_active": true, "kinetic_energy": "N 82%", "motion": "shifts CN groups"}, {"frequency_cm-1": 181, "symmetry": "Au (∥ b)", "relative_intensity": 7, "raman_active": false, "kinetic_energy": "N 75%"}, {"frequency_cm-1": 184, "symmetry": "Bu (⊥ b)", "relative_intensity": 3, "raman_active": false, "kinetic_energy": "N 58%, Sr 19%"}, {"frequency_cm-1": 190, "symmetry": "Bu (⊥ b)", "relative_intensity": 2, "raman_active": false, "kinetic_energy": "N 56%, Sr 16%", "motion": "shifts NH₄ groups"}, {"frequency_cm-1": 199, "symmetry": "Au (∥ b)", "relative_intensity": 0, "raman_active": false, "kinetic_energy": "N 50%, Sr 21%"}, {"frequency_cm-1": 200, "symmetry": "Ag", "relative_intensity": null, "raman_active": true, "kinetic_energy": "N 75%, C 18%", "motion": "shifts CN groups"}, {"frequency_cm-1": 212, "symmetry": "Bg", "relative_intensity": null, "raman_active": true, "kinetic_energy": "N 77%"}, {"frequency_cm-1": 221, "symmetry": "Au (∥ b)", "relative_intensity": 0, "raman_active": false, "kinetic_energy": "N 57%, Sr 21%"}, {"frequency_cm-1": 225, "symmetry": "Bu (⊥ b)", "relative_intensity": 5, "raman_active": false, "kinetic_energy": "N 63%, Sr 17%"}, {"frequency_cm-1": 227, "symmetry": "Ag", "relative_intensity": null, "raman_active": true, "kinetic_energy": "N 72%, C 18%", "motion": "shifts CN groups"}, {"frequency_cm-1": 235, "symmetry": "Ag", "relative_intensity": null, "raman_active": true, "kinetic_energy": "N 81%", "motion": "shifts CN groups"}, {"frequency_cm-1": 240, "symmetry": "Au (∥ b)", "relative_intensity": 3, "raman_active": false, "kinetic_energy": "N 67%, Sr 16%", "motion": "shifts CN groups"}, {"frequency_cm-1": 240, "symmetry": "Bg", "relative_intensity": null, "raman_active": true, "kinetic_energy": "N 79%", "motion": "shifts CN groups"}, {"frequency_cm-1": 241, "symmetry": "Bu (⊥ b)", "relative_intensity": 6, "raman_active": false, "kinetic_energy": "N 67%, Sr 16%", "motion": "shifts CN groups"}, {"frequency_cm-1": 247, "symmetry": "Bu (⊥ b)", "relative_intensity": 6, "raman_active": false, "kinetic_energy": "N 73%", "motion": "shifts CN groups"}, {"frequency_cm-1": 252, "symmetry": "Bg", "relative_intensity": null, "raman_active": true, "kinetic_energy": "N 77%, C 17%", "motion": "shifts CN groups"}, {"frequency_cm-1": 254, "symmetry": "Au (∥ b)", "relative_intensity": 3, "raman_active": false, "kinetic_energy": "N 71%", "motion": "shifts CN groups"}, {"frequency_cm-1": 328, "symmetry": "Bg", "relative_intensity": null, "raman_active": true, "kinetic_energy": "H 95%", "motion": "turns NH₄ groups"}, {"frequency_cm-1": 328, "symmetry": "Bu (⊥ b)", "relative_intensity": 0, "raman_active": false, "kinetic_energy": "H 96%", "motion": "turns NH₄ groups"}, {"frequency_cm-1": 331, "symmetry": "Ag", "relative_intensity": null, "raman_active": true, "kinetic_energy": "H 85%", "motion": "turns NH₄ groups"}, {"frequency_cm-1": 336, "symmetry": "Au (∥ b)", "relative_intensity": 0, "raman_active": false, "kinetic_energy": "H 93%", "motion": "turns NH₄ groups"}, {"frequency_cm-1": 345, "symmetry": "Ag", "relative_intensity": null, "raman_active": true, "kinetic_energy": "H 92%", "motion": "turns NH₄ groups"}, {"frequency_cm-1": 347, "symmetry": "Au (∥ b)", "relative_intensity": 0, "raman_active": false, "kinetic_energy": "H 96%", "motion": "turns NH₄ groups"}, {"frequency_cm-1": 347, "symmetry": "Bg", "relative_intensity": null, "raman_active": true, "kinetic_energy": "H 87%", "motion": "turns NH₄ groups"}, {"frequency_cm-1": 349, "symmetry": "Bu (⊥ b)", "relative_intensity": 0, "raman_active": false, "kinetic_energy": "H 95%", "motion": "turns NH₄ groups"}, {"frequency_cm-1": 365, "symmetry": "Bg", "relative_intensity": null, "raman_active": true, "kinetic_energy": "C 53%, N 24%, H 23%", "motion": "turns CN groups"}, {"frequency_cm-1": 365, "symmetry": "Ag", "relative_intensity": null, "raman_active": true, "kinetic_energy": "C 70%, N 28%", "motion": "turns CN groups"}, {"frequency_cm-1": 371, "symmetry": "Bg", "relative_intensity": null, "raman_active": true, "kinetic_energy": "C 72%, N 27%", "motion": "turns CN groups"}, {"frequency_cm-1": 373, "symmetry": "Ag", "relative_intensity": null, "raman_active": true, "kinetic_energy": "C 49%, H 28%, N 23%", "motion": "turns CN groups"}, {"frequency_cm-1": 378, "symmetry": "Bg", "relative_intensity": null, "raman_active": true, "kinetic_energy": "C 61%, N 36%", "motion": "turns CN groups"}, {"frequency_cm-1": 381, "symmetry": "Ag", "relative_intensity": null, "raman_active": true, "kinetic_energy": "C 60%, N 38%", "motion": "turns CN groups"}, {"frequency_cm-1": 386, "symmetry": "Au (∥ b)", "relative_intensity": 0, "raman_active": false, "kinetic_energy": "H 96%", "motion": "turns NH₄ groups"}, {"frequency_cm-1": 387, "symmetry": "Bu (⊥ b)", "relative_intensity": 0, "raman_active": false, "kinetic_energy": "H 97%", "motion": "turns NH₄ groups"}, {"frequency_cm-1": 391, "symmetry": "Ag", "relative_intensity": null, "raman_active": true, "kinetic_energy": "H 77%", "motion": "turns NH₄ groups"}, {"frequency_cm-1": 393, "symmetry": "Bg", "relative_intensity": null, "raman_active": true, "kinetic_energy": "H 78%", "motion": "turns NH₄ groups"}, {"frequency_cm-1": 453, "symmetry": "Bg", "relative_intensity": null, "raman_active": true, "kinetic_energy": "N 57%, C 42%", "motion": "shifts CN groups"}, {"frequency_cm-1": 453, "symmetry": "Ag", "relative_intensity": null, "raman_active": true, "kinetic_energy": "N 56%, C 43%", "motion": "shifts CN groups"}, {"frequency_cm-1": 457, "symmetry": "Bg", "relative_intensity": null, "raman_active": true, "kinetic_energy": "N 55%, C 43%", "motion": "shifts CN groups"}, {"frequency_cm-1": 458, "symmetry": "Ag", "relative_intensity": null, "raman_active": true, "kinetic_energy": "N 56%, C 42%", "motion": "shifts CN groups"}, {"frequency_cm-1": 462, "symmetry": "Bu (⊥ b)", "relative_intensity": 0, "raman_active": false, "kinetic_energy": "C 48%, N 36%", "motion": "shifts CN groups"}, {"frequency_cm-1": 462, "symmetry": "Au (∥ b)", "relative_intensity": 1, "raman_active": false, "kinetic_energy": "C 48%, N 36%", "motion": "shifts CN groups"}, {"frequency_cm-1": 464, "symmetry": "Bu (⊥ b)", "relative_intensity": 0, "raman_active": false, "kinetic_energy": "C 49%, N 35%", "motion": "shifts CN groups"}, {"frequency_cm-1": 465, "symmetry": "Au (∥ b)", "relative_intensity": 0, "raman_active": false, "kinetic_energy": "C 49%, N 35%", "motion": "shifts CN groups"}, {"frequency_cm-1": 472, "symmetry": "Au (∥ b)", "relative_intensity": 0, "raman_active": false, "kinetic_energy": "C 52%, N 36%", "motion": "shifts CN groups"}, {"frequency_cm-1": 472, "symmetry": "Bu (⊥ b)", "relative_intensity": 0, "raman_active": false, "kinetic_energy": "C 52%, N 35%", "motion": "shifts CN groups"}, {"frequency_cm-1": 473, "symmetry": "Bg", "relative_intensity": null, "raman_active": true, "kinetic_energy": "N 54%, C 43%", "motion": "shifts CN groups"}, {"frequency_cm-1": 475, "symmetry": "Ag", "relative_intensity": null, "raman_active": true, "kinetic_energy": "N 56%, C 42%", "motion": "shifts CN groups"}, {"frequency_cm-1": 503, "symmetry": "Bu (⊥ b)", "relative_intensity": 0, "raman_active": false, "kinetic_energy": "C 86%", "motion": "turns CN groups"}, {"frequency_cm-1": 503, "symmetry": "Au (∥ b)", "relative_intensity": 0, "raman_active": false, "kinetic_energy": "C 85%", "motion": "turns CN groups"}, {"frequency_cm-1": 513, "symmetry": "Bu (⊥ b)", "relative_intensity": 0, "raman_active": false, "kinetic_energy": "C 85%", "motion": "turns CN groups"}, {"frequency_cm-1": 513, "symmetry": "Au (∥ b)", "relative_intensity": 0, "raman_active": false, "kinetic_energy": "C 85%", "motion": "turns CN groups"}, {"frequency_cm-1": 518, "symmetry": "Au (∥ b)", "relative_intensity": 0, "raman_active": false, "kinetic_energy": "C 83%, N 16%", "motion": "turns CN groups"}, {"frequency_cm-1": 519, "symmetry": "Bu (⊥ b)", "relative_intensity": 0, "raman_active": false, "kinetic_energy": "C 82%, N 17%", "motion": "turns CN groups"}, {"frequency_cm-1": 539, "symmetry": "Ag", "relative_intensity": null, "raman_active": true, "kinetic_energy": "C 89%", "motion": "turns CN groups"}, {"frequency_cm-1": 540, "symmetry": "Bg", "relative_intensity": null, "raman_active": true, "kinetic_energy": "C 88%", "motion": "turns CN groups"}, {"frequency_cm-1": 547, "symmetry": "Ag", "relative_intensity": null, "raman_active": true, "kinetic_energy": "C 88%", "motion": "turns CN groups"}, {"frequency_cm-1": 548, "symmetry": "Bg", "relative_intensity": null, "raman_active": true, "kinetic_energy": "C 88%", "motion": "turns CN groups"}, {"frequency_cm-1": 550, "symmetry": "Ag", "relative_intensity": null, "raman_active": true, "kinetic_energy": "C 89%", "motion": "turns CN groups"}, {"frequency_cm-1": 551, "symmetry": "Bg", "relative_intensity": null, "raman_active": true, "kinetic_energy": "C 89%", "motion": "turns CN groups"}, {"frequency_cm-1": 631, "symmetry": "Bu (⊥ b)", "relative_intensity": 6, "raman_active": false, "kinetic_energy": "C 53%, Fe 38%"}, {"frequency_cm-1": 634, "symmetry": "Au (∥ b)", "relative_intensity": 5, "raman_active": false, "kinetic_energy": "C 53%, Fe 38%"}, {"frequency_cm-1": 637, "symmetry": "Bu (⊥ b)", "relative_intensity": 4, "raman_active": false, "kinetic_energy": "C 55%, Fe 36%"}, {"frequency_cm-1": 640, "symmetry": "Au (∥ b)", "relative_intensity": 0, "raman_active": false, "kinetic_energy": "C 55%, Fe 36%"}, {"frequency_cm-1": 641, "symmetry": "Bu (⊥ b)", "relative_intensity": 4, "raman_active": false, "kinetic_energy": "C 56%, Fe 35%"}, {"frequency_cm-1": 642, "symmetry": "Au (∥ b)", "relative_intensity": 2, "raman_active": false, "kinetic_energy": "C 55%, Fe 36%"}, {"frequency_cm-1": 1453, "symmetry": "Ag", "relative_intensity": null, "raman_active": true, "kinetic_energy": "H 88%", "motion": "bends NH₄ groups"}, {"frequency_cm-1": 1453, "symmetry": "Bg", "relative_intensity": null, "raman_active": true, "kinetic_energy": "H 87%", "motion": "bends NH₄ groups"}, {"frequency_cm-1": 1455, "symmetry": "Bu (⊥ b)", "relative_intensity": 11, "raman_active": false, "kinetic_energy": "H 87%", "motion": "bends NH₄ groups"}, {"frequency_cm-1": 1456, "symmetry": "Au (∥ b)", "relative_intensity": 2, "raman_active": false, "kinetic_energy": "H 87%", "motion": "bends NH₄ groups"}, {"frequency_cm-1": 1457, "symmetry": "Ag", "relative_intensity": null, "raman_active": true, "kinetic_energy": "H 87%", "motion": "bends NH₄ groups"}, {"frequency_cm-1": 1457, "symmetry": "Bu (⊥ b)", "relative_intensity": 9, "raman_active": false, "kinetic_energy": "H 87%", "motion": "bends NH₄ groups"}, {"frequency_cm-1": 1458, "symmetry": "Au (∥ b)", "relative_intensity": 0, "raman_active": false, "kinetic_energy": "H 88%", "motion": "bends NH₄ groups"}, {"frequency_cm-1": 1461, "symmetry": "Bg", "relative_intensity": null, "raman_active": true, "kinetic_energy": "H 88%", "motion": "bends NH₄ groups"}, {"frequency_cm-1": 1491, "symmetry": "Ag", "relative_intensity": null, "raman_active": true, "kinetic_energy": "H 87%", "motion": "bends NH₄ groups"}, {"frequency_cm-1": 1491, "symmetry": "Au (∥ b)", "relative_intensity": 15, "raman_active": false, "kinetic_energy": "H 87%", "motion": "bends NH₄ groups"}, {"frequency_cm-1": 1496, "symmetry": "Bg", "relative_intensity": null, "raman_active": true, "kinetic_energy": "H 87%", "motion": "bends NH₄ groups"}, {"frequency_cm-1": 1498, "symmetry": "Bu (⊥ b)", "relative_intensity": 3, "raman_active": false, "kinetic_energy": "H 87%", "motion": "bends NH₄ groups"}, {"frequency_cm-1": 1719, "symmetry": "Au (∥ b)", "relative_intensity": 0, "raman_active": false, "kinetic_energy": "H 100%", "motion": "bends NH₄ groups"}, {"frequency_cm-1": 1720, "symmetry": "Ag", "relative_intensity": null, "raman_active": true, "kinetic_energy": "H 100%", "motion": "bends NH₄ groups"}, {"frequency_cm-1": 1721, "symmetry": "Bg", "relative_intensity": null, "raman_active": true, "kinetic_energy": "H 100%", "motion": "bends NH₄ groups"}, {"frequency_cm-1": 1721, "symmetry": "Bu (⊥ b)", "relative_intensity": 1, "raman_active": false, "kinetic_energy": "H 100%", "motion": "bends NH₄ groups"}, {"frequency_cm-1": 1724, "symmetry": "Ag", "relative_intensity": null, "raman_active": true, "kinetic_energy": "H 100%", "motion": "bends NH₄ groups"}, {"frequency_cm-1": 1724, "symmetry": "Au (∥ b)", "relative_intensity": 2, "raman_active": false, "kinetic_energy": "H 100%", "motion": "bends NH₄ groups"}, {"frequency_cm-1": 1728, "symmetry": "Bu (⊥ b)", "relative_intensity": 0, "raman_active": false, "kinetic_energy": "H 100%", "motion": "bends NH₄ groups"}, {"frequency_cm-1": 1730, "symmetry": "Bg", "relative_intensity": null, "raman_active": true, "kinetic_energy": "H 100%", "motion": "bends NH₄ groups"}, {"frequency_cm-1": 2060, "symmetry": "Bu (⊥ b)", "relative_intensity": 86, "raman_active": false, "kinetic_energy": "C 55%, N 45%", "motion": "stretches C–N"}, {"frequency_cm-1": 2068, "symmetry": "Au (∥ b)", "relative_intensity": 7, "raman_active": false, "kinetic_energy": "C 55%, N 45%", "motion": "stretches C–N"}, {"frequency_cm-1": 2080, "symmetry": "Bu (⊥ b)", "relative_intensity": 55, "raman_active": false, "kinetic_energy": "C 55%, N 45%", "motion": "stretches C–N"}, {"frequency_cm-1": 2081, "symmetry": "Au (∥ b)", "relative_intensity": 63, "raman_active": false, "kinetic_energy": "C 55%, N 45%", "motion": "stretches C–N"}, {"frequency_cm-1": 2083, "symmetry": "Bu (⊥ b)", "relative_intensity": 20, "raman_active": false, "kinetic_energy": "C 55%, N 45%", "motion": "stretches C–N"}, {"frequency_cm-1": 2085, "symmetry": "Au (∥ b)", "relative_intensity": 1, "raman_active": false, "kinetic_energy": "C 55%, N 45%", "motion": "stretches C–N"}, {"frequency_cm-1": 2086, "symmetry": "Ag", "relative_intensity": null, "raman_active": true, "kinetic_energy": "C 56%, N 44%", "motion": "stretches C–N"}, {"frequency_cm-1": 2099, "symmetry": "Ag", "relative_intensity": null, "raman_active": true, "kinetic_energy": "C 56%, N 44%", "motion": "stretches C–N"}, {"frequency_cm-1": 2102, "symmetry": "Bg", "relative_intensity": null, "raman_active": true, "kinetic_energy": "C 56%, N 44%", "motion": "stretches C–N"}, {"frequency_cm-1": 2103, "symmetry": "Bg", "relative_intensity": null, "raman_active": true, "kinetic_energy": "C 56%, N 44%", "motion": "stretches C–N"}, {"frequency_cm-1": 2160, "symmetry": "Ag", "relative_intensity": null, "raman_active": true, "kinetic_energy": "C 57%, N 43%", "motion": "stretches C–N"}, {"frequency_cm-1": 2160, "symmetry": "Bg", "relative_intensity": null, "raman_active": true, "kinetic_energy": "C 57%, N 43%", "motion": "stretches C–N"}, {"frequency_cm-1": 3158, "symmetry": "Ag", "relative_intensity": null, "raman_active": true, "kinetic_energy": "H 95%", "motion": "stretches N–H"}, {"frequency_cm-1": 3161, "symmetry": "Bu (⊥ b)", "relative_intensity": 49, "raman_active": false, "kinetic_energy": "H 95%", "motion": "stretches N–H"}, {"frequency_cm-1": 3161, "symmetry": "Au (∥ b)", "relative_intensity": 35, "raman_active": false, "kinetic_energy": "H 95%", "motion": "stretches N–H"}, {"frequency_cm-1": 3163, "symmetry": "Bg", "relative_intensity": null, "raman_active": true, "kinetic_energy": "H 96%", "motion": "stretches N–H"}, {"frequency_cm-1": 3201, "symmetry": "Ag", "relative_intensity": null, "raman_active": true, "kinetic_energy": "H 93%", "motion": "stretches N–H"}, {"frequency_cm-1": 3202, "symmetry": "Au (∥ b)", "relative_intensity": 3, "raman_active": false, "kinetic_energy": "H 94%", "motion": "stretches N–H"}, {"frequency_cm-1": 3202, "symmetry": "Bu (⊥ b)", "relative_intensity": 83, "raman_active": false, "kinetic_energy": "H 94%", "motion": "stretches N–H"}, {"frequency_cm-1": 3218, "symmetry": "Bg", "relative_intensity": null, "raman_active": true, "kinetic_energy": "H 92%", "motion": "stretches N–H antisymmetrically"}, {"frequency_cm-1": 3241, "symmetry": "Au (∥ b)", "relative_intensity": 0, "raman_active": false, "kinetic_energy": "H 92%", "motion": "stretches N–H antisymmetrically"}, {"frequency_cm-1": 3242, "symmetry": "Ag", "relative_intensity": null, "raman_active": true, "kinetic_energy": "H 92%", "motion": "stretches N–H antisymmetrically"}, {"frequency_cm-1": 3242, "symmetry": "Bu (⊥ b)", "relative_intensity": 100, "raman_active": false, "kinetic_energy": "H 93%", "motion": "stretches N–H antisymmetrically"}, {"frequency_cm-1": 3246, "symmetry": "Bg", "relative_intensity": null, "raman_active": true, "kinetic_energy": "H 93%", "motion": "stretches N–H antisymmetrically"}, {"frequency_cm-1": 3361, "symmetry": "Au (∥ b)", "relative_intensity": 62, "raman_active": false, "kinetic_energy": "H 93%", "motion": "stretches N–H antisymmetrically"}, {"frequency_cm-1": 3362, "symmetry": "Ag", "relative_intensity": null, "raman_active": true, "kinetic_energy": "H 93%", "motion": "stretches N–H antisymmetrically"}, {"frequency_cm-1": 3367, "symmetry": "Bu (⊥ b)", "relative_intensity": 4, "raman_active": false, "kinetic_energy": "H 92%", "motion": "stretches N–H antisymmetrically"}, {"frequency_cm-1": 3371, "symmetry": "Bg", "relative_intensity": null, "raman_active": true, "kinetic_energy": "H 92%", "motion": "stretches N–H antisymmetrically"}]}, "structure": {"cell": {"a": 7.386, "b": 7.401, "c": 13.087, "beta": 124.45}, "sites": [["Sr", "2a", 0, 0, 0], ["Fe", "2d", 0.5, 0, 0.5], ["C", "4e", 0.2775, 0.0268, 0.3326], ["C", "4e", 0.305, 0.6179, 0.0265], ["C", "4e", 0.4167, 0.2207, 0.5322], ["N", "4e", 0.1352, 0.0502, 0.2281], ["N", "4e", 0.1843, 0.6867, 0.0458], ["N", "4e", 0.238, 0.0369, 0.7499], ["N", "4e", 0.3627, 0.1423, 0.0523], ["H", "4e", 0.1174, 0.0003, 0.7627], ["H", "4e", 0.2075, 0.5255, 0.171], ["H", "4e", 0.2333, 0.1748, 0.7408], ["H", "4e", 0.389, -0.0058, 0.8254]], "relaxed_in": "r²SCAN+rVV10", "starting_structure": "a measured one from the Crystallography Open Database"}, "ground_state": {"method": "r²SCAN+rVV10", "program": "dft", "energy_above_hull_meV_per_atom": 107, "magnetic_order": "none"}, "notes_on_the_results": {"notes": ["The second strongest line, at 2060 cm⁻¹, is 86% as strong as the strongest, so a small error could make them change places.", "The Born charges, as means over directions and each element's atoms, are 2.79 for Sr, −2.57 for Fe, 0.99 for C, −1.27 for N and 0.50 for H. A line's dipole needn't follow from the mean Born charges, since their principal values run from 0.26 to 2.55 for C, from −2.77 to −0.54 for N and from 0.15 to 1.20 for H."]}, "run_times": {"this_property": ["r²SCAN+rVV10 finite-difference Γ-point phonons with their ground state (48 atoms, 18 k-points): 10 min on 16 vCPUs (Intel Xeon).", "r²SCAN DFPT permittivity and Born charges with their ground state (48 atoms, 18 k-points, further k-points of its own for the field's response): 26 s on 16 vCPUs (Intel Xeon).", "Together these used 2.8 vCPU-hours."]}}